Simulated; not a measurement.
{"formula": "BaPtZnSn2", "space_group": "P4/nmm", "property": "surface energy and work function", "of": {"face": "(0 0 1)", "terminations": ["half a plane of Ba, with Pt at 1.47 Å beneath it as cut", "half a plane of Ba, with Sn at 1.23 Å beneath it as cut"]}, "method": {"name": "r²SCAN on a slab", "program": "dft", "known_error": "In our r²SCAN tests, work functions were 0.2 eV too low on average and up to 0.7 (37 faces of 16 crystals), and five elements' mean surface energies within 21% of measurement; compounds' are untested."}, "notes": ["The surface stress is rough: in our test on one face of a metal, it went from 0.8 to 1.9 N/m with the mesh and the thickness.", "The cut leaves half of one plane on each side, and a face that ends in a whole plane can have very different values.", "The cut breaks 17.9 Ba–Sn (3.56 to 3.67 Å), 8.9 Ba–Pt (3.65 Å), 8.9 Ba–Zn (3.63 Å) and 4.5 Pt–Sn (2.70 Å) bonds per nm², for the two new faces together.", "The slab's two sides differ, so its energy and stress are their means, and any pair of numbers is in the order of the terminations.", "The slab is bare and stoichiometric. A learned potential (PET-OMat) chose its cut and starting positions, from which r²SCAN relaxed it, with its middle held. A reconstruction may have been missed, and no other thickness was tried.", "The values leave out spin–orbit coupling."], "structure": {"origin_choice": 2, "cell": {"a": 4.729, "c": 11.114}, "sites": [["Ba", "2c", 0.25, 0.25, 0.2479], ["Pt", "2c", 0.25, 0.25, 0.6196], ["Zn", "2a", 0.75, 0.25, 0], ["Sn", "2b", 0.75, 0.25, 0.5], ["Sn", "2c", 0.25, 0.25, 0.8629]], "relaxed_in": "r²SCAN", "starting_structure": "a guess, made by putting other elements into another crystal's structure, and relaxing or resizing it with learned potentials", "slab": {"atoms": 20, "thickness_A": 11.1, "surface_cell": {"a": 6.69, "b": 6.69, "gamma": 90.0}}}, "values": {"mean_surface_energy_J_per_m2": 0.94, "work_function_eV": [1.93, 2.5], "mean_tensile_surface_stress_averaged_over_directions_N_per_m": 0.4, "outer_atoms_move_out_from_slab_middle_A": [{"Ba": -0.21}, {"Ba": -0.23}]}, "ground_state": {"method": "r²SCAN", "program": "dft", "energy_above_hull_meV_per_atom": 0, "magnetic_order": "none"}, "notes_on_the_results": {"notes": ["Another cut of this face gives 1.0 J/m², as the mean of its two sides."]}, "run_times": {"this_property": ["The learned potential PET-OMat, first guess at the structure, which DFT may not use (10 atoms): 9 s on 4 vCPUs (AMD EPYC).", "The learned potential PET-OMat, screening and relaxations of candidate slabs, 3 runs (at most 112 atoms): from 29 s (1 face) to 4.9 min (13 faces) on 16 vCPUs, summing to 5.9 min.", "r²SCAN relaxation in a fixed cell, 4 runs (cell with vacuum): from 19 s (10 atoms, 64 k-points, 4 steps) to 2.6 min (40 atoms, 18 k-points, 8 steps) on 16 vCPUs, summing to 5.3 min.", "r²SCAN single point, 7 runs: from 10 s (10 atoms, 864 k-points) to 89 s (40 atoms, 45 k-points, cell with vacuum) on 16 vCPUs, summing to 5.2 min.", "r²SCAN single point (10 atoms, 144 k-points, cell with vacuum): 20 s on 4 vCPUs (AMD EPYC).", "Together these used 4.4 vCPU-hours.", "These runs were for 4 cuts of its faces together."]}}